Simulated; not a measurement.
{"formula": "ZrO2", "space_group": "Pbca", "property": "lattice thermal conductivity", "of": {"temperature_K": 300}, "method": {"name": "the phonons' Boltzmann equation with three-phonon, four-phonon and isotope scattering, and wave-like tunnelling between branches, on forces from r²SCAN", "program": "The DFT code, phono3py 4.13 and FourPhonon 1.3, with our own scripts for the force constants", "known_error": "In our test of r²SCAN near 300 K on 44 crystals that are bonded in three dimensions, it lay typically 13% above single crystals' measured values and 50% above polycrystals', and one in ten was off by a factor of 2."}, "notes": ["The conductivity is a mean over directions, for the perfect lattice as it is at 0 K, whether or not that survives to this temperature.", "The force constants were fitted to the forces in 58 randomly displaced supercells, with Born charges found by perturbation theory with r²SCAN.", "The strongest bonds set the cubic forces' share, which says little of a loosely held atom.", "The carriers' medians are weighted by the heat that each mode carries, and that of the free path needn't be the product of the other two. These medians follow whichever modes still carry the heat, so more scattering can raise them.", "Branches are counted from the lowest at each wavevector.", "The phonons' mesh has 245 wavevectors, and a listed mode's share of the heat is that of all its equivalent wavevectors together. The modes nearest Γ also stand for the longer waves that the mesh misses, so their shares, and those of the lowest frequencies, depend on the mesh.", "Tunnelling between branches is in the conductivity, and is left out of the shares of the heat and of the medians.", "An element's sites are numbered in the order in which the structure lists them.", "Wavevectors q are in the reciprocal axes of the conventional cell.", "The remaining notes are on the crystal's structure and ground state.", "A crystal with this formula and space group has been made, but this one began from another, predicted structure, and needn't have the same arrangement of atoms.", "The gap in r²SCAN is typically 20 to 30% too narrow, by our tests."], "structure": {"cell": {"a": 5.206, "b": 5.327, "c": 10.224}, "sites": [["Zr", "8c", 0.0413, 0.1583, 0.1381], ["O", "8c", 0.1721, 0.6636, 0.5322], ["O", "8c", 0.2481, 0.5877, 0.7751]], "relaxed_in": "r²SCAN", "starting_structure": "a calculated one from the Alexandria database"}, "values": {"conductivity_W_per_m_K": 8.8, "conductivity_by_axis_W_per_m_K": {"a": 9.7, "b": 9.1, "c": 7.5}, "isotopically_pure_conductivity_W_per_m_K": 8.9, "conductivity_in_100_nm_grains_W_per_m_K": 6.5, "conductivity_by_axis_within_one_100_nm_grain_W_per_m_K": {"a": 7.3, "b": 7.0, "c": 5.2}, "frequency_below_which_heat_is_carried_in_100_nm_grains_cm-1": {"50%": 115, "90%": 376}, "percent_of_heat_by_the_lowest_three_branches_in_100_nm_grains": 50, "lattice_thermal_diffusivity_mm2_per_s": 3.3, "isochoric_heat_capacity_MJ_per_m3_K": 2.65, "heat_carriers": {"median_free_path_nm": 26, "median_speed_km_per_s": 3.6, "median_lifetime_ps": 6.7, "percent_of_heat_capacity_that_carries_half_the_heat": 1.6}, "frequency_below_which_heat_is_carried_cm-1": {"50%": 96, "90%": 307}, "percent_of_heat_by_frequency_cm-1": {"0 to 50": 20, "50 to 100": 34, "100 to 150": 20, "150 to 200": 7, "200 to 250": 7, "250 to 300": 3, "300 to 350": 2, "350 to 400": 3, "400 to 450": 2, "over 450": 4}, "percent_of_heat_by_branch": {"1": 25, "2": 24, "3": 12, "4": 5, "5": 2, "6": 2, "7 to 72": 30}, "modes_that_carry_the_most_heat": [{"branch": 1, "at": "q = (0, 1/7, 1/5)", "equivalent_wavevectors": 4, "frequency_cm-1": 48, "speed_km_per_s": 4.3, "lifetime_ps": 36, "percent_of_heat": 3.2}, {"branch": 2, "at": "q = (1/7, 1/7, 1/5)", "equivalent_wavevectors": 8, "frequency_cm-1": 62, "speed_km_per_s": 4.1, "lifetime_ps": 20, "percent_of_heat": 2.9}, {"branch": 3, "at": "q = (0, 0, 1/5)", "equivalent_wavevectors": 2, "frequency_cm-1": 51, "speed_km_per_s": 7.4, "lifetime_ps": 20, "percent_of_heat": 2.1}, {"branch": 3, "at": "q = (1/7, 0, 0)", "equivalent_wavevectors": 2, "frequency_cm-1": 73, "speed_km_per_s": 7.6, "lifetime_ps": 11, "percent_of_heat": 1.9}, {"branch": 2, "at": "q = (1/7, 0, 1/5)", "equivalent_wavevectors": 4, "frequency_cm-1": 46, "speed_km_per_s": 3.9, "lifetime_ps": 25, "percent_of_heat": 1.9}, {"branch": 2, "at": "q = (1/7, 0, 0)", "equivalent_wavevectors": 2, "frequency_cm-1": 43, "speed_km_per_s": 4.6, "lifetime_ps": 28, "percent_of_heat": 1.8}, {"branch": 2, "at": "q = (0, 0, 1/5)", "equivalent_wavevectors": 2, "frequency_cm-1": 30, "speed_km_per_s": 4.6, "lifetime_ps": 44, "percent_of_heat": 1.8}, {"branch": 2, "at": "q = (0, 1/7, 1/5)", "equivalent_wavevectors": 4, "frequency_cm-1": 48, "speed_km_per_s": 4.3, "lifetime_ps": 20, "percent_of_heat": 1.7}], "heat_capacity_weighted_anharmonic_linewidth_percent_of_frequency": 1.7, "cubic_forces_at_classical_thermal_displacements_percent_of_harmonic": 12, "four_phonon_percent_of_heat_carrying_phonons_scattering": 4, "tunnelling_percent_of_conductivity": 7}, "measured": ["Measured on ZrO2 (phase not stated): thermal conductivity 2 W/(m K) (typical value).", "Measured on ZrO2 (fluorite, Fm-3m): thermal conductivity 2.1 W/(m K).", "Measured on ZrO2 (cubic, Fm-3m): thermal conductivity 2 W/(m K) (ceramic).", "Measured on ZrO2 (phase not stated): thermal conductivity 2.1 W/(m K) (ceramic, 298 K).", "Measured on ZrO2 (phase not stated): thermal conductivity 1.97 W/(m K) (crucible material).", "Measured on ZrO2 (phase not stated): thermal conductivity 2 W/(m K) (273 to 1473 K)."], "ground_state": {"method": "r²SCAN", "program": "dft", "energy_above_hull_meV_per_atom": 9, "magnetic_order": "none"}, "notes_on_the_results": {"notes": ["The conductivity would be 4% higher without four-phonon scattering, and unchanged in the relaxation-time approximation.", "Our own correction for the longest sound waves, which phono3py's mesh samples poorly, gives 12% of the conductivity.", "The grains' walls are taken to scatter every phonon. The conductivity in grains includes 0.65 W/(m K) of tunnelling, which was calculated again with the walls' scattering added to the modes' widths. The values by axis within one grain include tunnelling.", "Tunnelling isn't calculated again for the mean values without four-phonon scattering and with one isotope of each element, but is held at 0.64 W/(m K).", "By the fitted force constants, the lowest optical mode at Γ is 95 cm⁻¹, with 62% of its kinetic energy on O (51% on O1 and 11% on O2) and 38% on Zr; and the lowest mode of the waves that double the cell, at q = (0, 0, 1/2), is 57 cm⁻¹, moving the atoms mostly along b, with 74% of its kinetic energy on Zr and 26% on O (14% on O2 and 13% on O1). A mode can be low because its atoms are heavy, so these shares needn't show which atom is held most loosely.", "A separate calculation of its harmonic spectrum, by frozen waves, found no imaginary mode at its own wavevectors.", "The remaining notes are on the crystal's structure and ground state.", "The crystal lies 9 meV per atom above another structure of this formula, a measured one (COD 2300296) in space group P2_1/c."]}, "run_times": {"this_property": ["Drawing of randomly displaced supercells: 2 s on 4 vCPUs (AMD EPYC).", "r²SCAN single point, 50 runs: from 10 s (120 atoms, 2 k-points) to 34 s (120 atoms, 2×2×2 k-mesh) on 16 vCPUs (AMD EPYC), summing to 14 min.", "r²SCAN single point, 12 runs (72 atoms, 4 k-points): 19 to 27 s each on 4 vCPUs (AMD EPYC), summing to 4.6 min.", "r²SCAN DFPT permittivity and Born charges with their ground state (24 atoms, 36 k-points, further k-points of its own for the field's response): 21 s on 16 vCPUs (AMD EPYC).", "phono3py and FourPhonon, phonon Boltzmann transport with three-phonon scattering and randomly sampled four-phonon processes, after a fit of force constants to given forces (24 atoms, 245 three-phonon q-points): 5.3 min on 16 vCPUs (Intel Xeon).", "Together these used 5.4 vCPU-hours."]}}